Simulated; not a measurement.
{"formula": "C11H14ClNO3S", "space_group": "P-1", "property": "spin–orbit splittings at the band edges", "method": {"name": "r²SCAN with spin–orbit coupling", "program": "dft", "known_error": "In our tests on 11 semiconductors with no atom heavier than tellurium, r²SCAN's split-off energies were typically 5% under the measured ones (in Carrier and Wei, arXiv:cond-mat/0403409), while its gaps are usually too narrow, and its spin splittings have had only one test against measurement (Sakano et al., arXiv:1205.3005)."}, "notes": ["The bands, and so the gap, were made self-consistent with spin–orbit coupling, with no atom moved.", "The crystal has an inversion, which with time reversal keeps every level twofold, so no band's spins are split.", "Coordinates of k are in the reciprocal axes of the conventional cell.", "The remaining notes are on the crystal's structure and ground state.", "In a crystal of molecules, the gap in r²SCAN+rVV10 was typically 35 to 45% narrower than by G₀W₀ in our tests."], "values": {"r²SCAN_gap_without_the_coupling_eV": 4.02, "r²SCAN_gap_with_the_coupling_eV": 4.02, "valence_top_at": "zone-boundary point k = (0.5, 0, 0.5)", "conduction_bottom_at": "zone-boundary point k = (0.5, 0, 0.5)", "valence_spin_splitting_meV": 0, "valence_spin_splitting_coefficient_α_eV_Å": 0, "conduction_spin_splitting_meV": 0, "conduction_spin_splitting_coefficient_α_eV_Å": 0}, "structure": {"cell": {"a": 5.782, "b": 10.613, "c": 10.796, "alpha": 67.03, "beta": 80.3, "gamma": 87.93}, "sites": [["C", "2i", 0.0073, 0.0891, 0.2903], ["C", "2i", 0.0073, 0.7059, 0.6668], ["C", "2i", 0.0983, 0.788, 0.7212], ["C", "2i", 0.1397, 0.6793, 0.0947], ["C", "2i", 0.1891, 0.2525, 0.3959], ["C", "2i", 0.2049, 0.0471, 0.352], ["C", "2i", 0.2973, 0.131, 0.4043], ["C", "2i", 0.3924, 0.6858, 0.1196], ["C", "2i", 0.438, 0.2828, 0.0139], ["C", "2i", 0.4189, 0.7964, 0.1749], ["C", "2i", 0.4442, 0.5459, 0.2226], ["H", "2i", 0.0098, 0.66, 0.1865], ["H", "2i", 0.0924, 0.6114, 0.6734], ["H", "2i", 0.1039, 0.778, 0.0179], ["H", "2i", 0.1181, 0.6001, 0.056], ["H", "2i", 0.1884, 0.5722, 0.3743], ["H", "2i", 0.2504, 0.7561, 0.7708], ["H", "2i", 0.2842, 0.9509, 0.3594], ["H", "2i", 0.2565, 0.2799, 0.9996], ["H", "2i", 0.2921, 0.782, 0.2668], ["H", "2i", 0.3903, 0.8964, 0.0974], ["H", "2i", 0.4527, 0.1036, 0.4515], ["H", "2i", 0.4052, 0.203, 0.8009], ["H", "2i", 0.4767, 0.1826, 0.0872], ["H", "2i", 0.4558, 0.3589, 0.0567], ["O", "2i", 0.1181, 0.3619, 0.5787], ["O", "2i", 0.4184, 0.5332, 0.8036], ["O", "2i", 0.5234, 0.3068, 0.5028], ["N", "2i", 0.3137, 0.5103, 0.3526], ["S", "2i", 0.2966, 0.3532, 0.4715], ["Cl", "2i", 0.1145, 0.0153, 0.7733]], "relaxed_in": "r²SCAN+rVV10", "starting_structure": "a measured one from the Crystallography Open Database"}, "ground_state": {"method": "r²SCAN+rVV10", "program": "dft", "energy_above_hull_meV_per_atom": 219, "magnetic_order": "none"}, "notes_on_the_results": {"notes": ["Without the coupling, neither edge is a threefold level that lies clear of the other bands, so no split-off energy is given.", "The remaining notes are on the crystal's structure and ground state.", "Its volume ends 8% smaller than in the measured structure from which it began. The calculation leaves out thermal and zero-point expansion."]}, "run_times": {"this_property": ["r²SCAN single point, 2 runs (62 atoms): 9 s (16 k-points) and 20 s (72 k-points) on 16 vCPUs (Intel Xeon).", "r²SCAN single point with band energies, 2 runs (62 atoms, 16 k-points): 13 s (bands at 7 k-points) and 1.8 min (bands at 53 k-points) on 16 vCPUs (Intel Xeon).", "r²SCAN+SOC single point with band energies (62 atoms, 16 k-points, with a search for the band edges over many further k-points): 95 s on 16 vCPUs (Intel Xeon).", "Together these used 65 vCPU-minutes."]}}